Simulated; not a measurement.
{"material": "amorphous SiO₂/largely crystalline HfO₂ with an oxide layer of U", "family": "dipole layers between amorphous silica and largely crystalline hafnia", "design": {"dopant": "U", "codopant": null, "share": 50}, "added_cations_1e14_per_cm2": {"U": 7.26}, "method": "Learned potentials made this structure. NEP89 quenched the two films, and PET-MAD relaxed them, and then, with every mass set to 25 u, melted the middle of the stack at 5000 K, held it at 3200 K for 4.5 ps, cooled it to 1400 K in 9 ps and then to 100 K, and relaxed it. r²SCAN at 500 eV (PAW, Γ point, dipole correction) then relaxed it for up to 12 steps, towards 0.12 eV/Å. Atoms tagged 0 stayed where the potentials put them, and those tagged 2 moved as one body. The undoped stacks' and crystalline oxides' values were calculated beforehand in the DFT code, with the same PAW files. A threshold shift is the vacuum step of a blank, which is the same stack with a layer of HfO₂, less this stack's.", "check_against_measurements": "This method missed its check: for six elements, differences between mean shifts were 0.32 V off, where 0.25 was allowed and predicting no change gives 0.44. That supports a large change's direction, and not its size. The other quantities are unchecked. No measured shift was compared for U.", "limits": "There is no silicon channel, gate metal or fixed charge, and the layer was put at the interface by hand. The potentials have no explicit long-range electrostatics. PET-MAD's energies favour large dipoles more than r²SCAN's do, so it probably exaggerates differences between layers. The slab's free faces can set its gap. The melt's height is fixed by an assumed volume for each oxide, which the added thickness mostly repeats.", "note": "This is one small glass. Its step scatters from glass to glass by 0.6 to 1.2 V, depending on the layer, so only the mean of many is a prediction. A state's shares are as the DFT code divides it among the atoms, and another division would give other shares.", "zero_of_the_shifts": "The blank only adds HfO₂ to HfO₂, which should shift nothing, yet its vacuum step lies 0.26 ± 0.05 V from that of the stack with no layer, for an unknown cause. So the zero of these shifts is unsure by about that much, and those from the blank were mostly more negative than the measured ones.", "threshold_shift_of_all_cells_V": {"mean": -0.264, "standard_error": 0.067, "cells": 119, "mean_from_the_stack_with_no_layer": -0.005}, "r2SCAN": {"vacuum_step_hafnia_less_silica_eV": -0.476, "slab_gap_eV": 0.992, "highest_filled_state_shares": {"O": 0.96, "Si": 0.0, "Hf": 0.04, "U": 0.0}, "lowest_empty_state_shares": {"O": 0.09, "Si": 0.0, "Hf": 0.0, "U": 0.9}, "threshold_shift_V": -1.346, "largest_force_left_eV_per_angstrom": 0.303, "dopants": {"U": {"effective_coordination_number": 4.47, "oxygen_bond_angstrom": 2.006, "share_of_its_oxygens_on_Si": 0.35, "share_of_its_oxygens_on_Hf": 0.46}}, "Si_O_Si_bridges": 40, "oxygens_on_one_Si": 16, "O_O_bonds": 0}, "structure_from_the_learned_potentials": {"cell_angstrom": [10.5, 10.5, 30.0], "elements": "O O Si O O O O O O Si Si Si Si O O Si O Si O O O Si Si O O Si O O Si O O O O Si O Si Si O O Si O O O O O O O O Si O O O Si O O O O Si Si Si Si O Si Si O O O O O Si O O Hf O O Hf O Hf Hf O O O Hf Hf O O Hf O Hf O Hf O O O Hf O Hf O O O O O Hf O O O O O O O O O O O O O O O O Hf O O Hf Hf O O O Hf O O Hf Hf O O O Hf O O Hf Hf O Hf Hf Hf U O O O U O U O O O O O O O O U O O O O O U O U O O U O O U O O", "tags": "11001001010010001110111011101010100111100110100101100101011000010011101021212121212121112222221211111221222211121111211111121122221122221221212211111111111111111111111111111111", "positions_angstrom": [[1.789, 2.08, 15.071], [4.36, 8.313, 9.663], [0.344, 5.976, 5.939], [9.718, 9.804, 5.128], [5.732, 5.028, 10.127], [4.152, 6.838, 7.626], [7.251, 0.693, 5.012], [8.207, 4.4, 11.399], [0.529, 8.757, 7.246], [9.627, 8.039, 12.675], [0.458, 9.596, 8.618], [3.5, 6.407, 6.199], [2.932, 2.414, 13.95], [6.832, 5.11, 6.489], [0.654, 3.058, 7.67], [5.507, 4.121, 6.357], [7.014, 10.384, 9.483], [1.328, 6.406, 11.784], [8.022, 5.432, 8.942], [6.113, 8.684, 7.631], [1.504, 2.666, 9.997], [5.29, 3.563, 9.468], [9.308, 5.241, 12.24], [4.323, 5.068, 5.742], [5.785, 1.212, 15.79], [1.938, 9.941, 11.151], [5.096, 7.449, 12.096], [5.189, 3.599, 7.865], [0.434, 2.101, 8.954], [5.562, 2.706, 5.485], [3.961, 1.179, 13.848], [8.28, 10.356, 7.215], [0.408, 3.31, 17.846], [6.818, 10.139, 7.898], [4.544, 0.043, 5.095], [2.754, 2.262, 10.918], [4.421, 4.744, 15.388], [8.72, 6.735, 12.411], [9.573, 9.478, 9.511], [5.759, 1.071, 5.649], [3.595, 9.379, 7.246], [9.304, 4.579, 13.689], [4.075, 2.936, 10.272], [9.48, 6.137, 6.868], [2.428, 2.718, 12.436], [8.721, 3.647, 7.219], [3.735, 7.748, 5.237], [2.732, 6.508, 10.999], [0.486, 8.895, 5.612], [9.519, 1.966, 9.736], [0.24, 5.238, 11.43], [1.92, 6.02, 6.416], [4.563, 8.34, 8.05], [0.064, 0.549, 16.533], [1.916, 9.595, 5.167], [6.828, 2.978, 9.707], [0.292, 7.362, 5.042], [3.855, 7.764, 11.117], [4.973, 0.289, 14.735], [8.717, 0.44, 5.744], [3.476, 9.358, 5.618], [0.119, 4.393, 5.46], [10.071, 3.192, 6.454], [7.304, 4.517, 10.079], [9.642, 1.796, 5.742], [0.574, 0.648, 8.242], [2.949, 8.9, 11.865], [1.599, 9.24, 9.692], [3.732, 3.741, 14.366], [8.234, 5.179, 7.356], [1.534, 6.129, 13.415], [5.866, 0.78, 7.245], [6.736, 5.931, 23.462], [7.177, 3.118, 20.892], [4.988, 7.044, 23.171], [4.966, 3.478, 21.004], [6.735, 4.558, 24.934], [5.38, 6.706, 20.073], [1.489, 3.267, 24.562], [8.594, 4.646, 18.789], [3.238, 4.558, 24.932], [7.698, 5.571, 16.409], [8.488, 8.517, 24.558], [8.354, 1.023, 17.084], [1.49, 9.772, 22.975], [1.698, 5.269, 19.221], [8.587, 1.503, 20.651], [9.928, 3.153, 20.661], [3.236, 5.931, 23.459], [3.237, 9.808, 24.934], [10.238, 0.684, 23.458], [10.237, 4.56, 24.934], [3.238, 2.117, 24.988], [6.738, 7.367, 24.986], [1.511, 10.228, 20.645], [1.489, 4.522, 22.978], [3.433, 5.112, 18.09], [5.511, 10.068, 18.38], [3.442, 7.59, 14.242], [5.402, 5.766, 14.65], [1.722, 9.842, 14.481], [8.486, 4.522, 22.979], [8.488, 3.267, 24.561], [10.184, 5.856, 21.316], [10.238, 2.119, 24.986], [3.237, 7.367, 24.984], [4.988, 1.796, 23.171], [10.238, 7.37, 24.986], [6.891, 7.102, 18.853], [4.926, 3.988, 16.752], [3.235, 9.586, 19.398], [8.486, 9.772, 22.974], [6.642, 3.238, 14.014], [1.026, 8.367, 20.264], [2.919, 3.127, 18.101], [1.386, 1.246, 19.255], [8.487, 7.047, 23.17], [5.429, 8.519, 20.82], [0.623, 10.495, 11.953], [5.03, 2.014, 17.536], [4.004, 7.055, 18.536], [2.064, 8.092, 16.694], [1.644, 1.686, 17.142], [6.737, 0.681, 23.461], [3.384, 6.295, 21.321], [5.856, 9.87, 13.72], [10.237, 9.81, 24.927], [1.489, 8.517, 24.558], [4.987, 9.769, 22.977], [1.489, 1.799, 23.171], [8.475, 4.697, 20.823], [1.353, 3.192, 19.826], [4.988, 4.52, 22.976], [6.738, 2.117, 24.987], [6.738, 9.808, 24.933], [4.988, 8.515, 24.56], [2.997, 3.317, 20.954], [8.487, 1.798, 23.17], [3.237, 0.682, 23.462], [1.494, 6.587, 20.77], [1.487, 7.047, 23.169], [4.007, 9.04, 17.486], [10.237, 5.932, 23.462], [4.988, 3.266, 24.56], [4.988, 10.356, 20.375], [4.247, 9.587, 15.541], [6.917, 2.047, 17.955], [5.574, 7.82, 16.544], [0.084, 0.078, 14.399], [6.73, 5.738, 21.309], [5.471, 7.834, 14.199], [7.346, 7.795, 14.682], [10.043, 2.085, 13.38], [6.813, 0.535, 21.261], [3.373, 0.687, 17.24], [9.491, 6.945, 17.431], [3.182, 5.613, 16.112], [4.88, 1.851, 19.723], [8.735, 9.315, 12.282], [7.602, 7.555, 16.957], [2.939, 0.678, 10.813], [10.249, 0.54, 21.362], [8.728, 0.461, 14.732], [10.213, 8.235, 14.202], [0.404, 5.445, 15.81], [1.665, 7.109, 15.129], [9.034, 0.877, 18.901], [8.674, 0.301, 10.757], [0.45, 7.781, 11.731], [7.777, 1.42, 11.985], [8.324, 2.686, 13.85], [7.929, 9.514, 17.018], [3.204, 0.512, 21.429], [9.515, 4.755, 17.062], [4.92, 4.715, 19.465], [8.833, 2.844, 16.039]]}, "structure_after_r2SCAN": {"cell_angstrom": [10.5, 10.5, 30.0], "elements": "O O Si O O O O O O Si Si Si Si O O Si O Si O O O Si Si O O Si O O Si O O O O Si O Si Si O O Si O O O O O O O O Si O O O Si O O O O Si Si Si Si O Si Si O O O O O Si O O Hf O O Hf O Hf Hf O O O Hf Hf O O Hf O Hf O Hf O O O Hf O Hf O O O O O Hf O O O O O O O O O O O O O O O O Hf O O Hf Hf O O O Hf O O Hf Hf O O O Hf O O Hf Hf O Hf Hf Hf U O O O U O U O O O O O O O O U O O O O O U O U O O U O O U O O", "tags": "11001001010010001110111011101010100111100110100101100101011000010011101021212121212121112222221211111221222211121111211111121122221122221221212211111111111111111111111111111111", "positions_angstrom": [[1.999, 2.149, 14.935], [4.426, 8.32, 9.652], [0.344, 5.976, 5.939], [9.718, 9.804, 5.128], [5.81, 4.992, 10.164], [4.152, 6.838, 7.626], [7.251, 0.693, 5.012], [8.313, 4.418, 11.406], [0.529, 8.757, 7.246], [9.83, 8.035, 12.614], [0.458, 9.596, 8.618], [3.5, 6.407, 6.199], [3.167, 2.466, 13.838], [6.832, 5.11, 6.489], [0.654, 3.058, 7.67], [5.507, 4.121, 6.357], [7.014, 10.383, 9.485], [1.468, 6.346, 11.727], [8.072, 5.461, 8.944], [6.113, 8.684, 7.631], [1.654, 2.612, 9.925], [5.403, 3.543, 9.45], [9.498, 5.179, 12.239], [4.323, 5.068, 5.742], [6.176, 1.228, 15.48], [2.093, 9.85, 11.089], [5.252, 7.376, 12.007], [5.189, 3.599, 7.865], [0.497, 2.095, 8.956], [5.562, 2.706, 5.485], [4.186, 1.221, 13.74], [8.28, 10.356, 7.215], [0.512, 3.4, 17.56], [6.818, 10.139, 7.898], [4.544, 0.043, 5.095], [2.893, 2.186, 10.846], [4.704, 4.753, 15.268], [8.963, 6.673, 12.532], [9.579, 9.495, 9.516], [5.759, 1.071, 5.649], [3.595, 9.379, 7.246], [9.569, 4.387, 13.625], [4.242, 2.832, 10.253], [9.48, 6.137, 6.868], [2.569, 2.681, 12.35], [8.721, 3.647, 7.219], [3.735, 7.748, 5.237], [2.873, 6.431, 10.924], [0.486, 8.895, 5.612], [9.628, 1.944, 9.834], [0.381, 5.18, 11.355], [1.92, 6.02, 6.416], [4.563, 8.34, 8.05], [0.44, 0.577, 16.444], [1.916, 9.595, 5.167], [6.962, 3.002, 9.639], [0.292, 7.362, 5.042], [3.974, 7.678, 11.072], [5.265, 0.306, 14.51], [8.717, 0.44, 5.744], [3.476, 9.358, 5.618], [0.119, 4.393, 5.46], [10.071, 3.192, 6.454], [7.395, 4.533, 10.09], [9.642, 1.796, 5.742], [0.574, 0.648, 8.242], [3.078, 8.81, 11.824], [1.639, 9.218, 9.641], [3.974, 3.804, 14.211], [8.234, 5.179, 7.356], [1.705, 6.112, 13.334], [5.866, 0.78, 7.245], [7.207, 6.064, 23.295], [7.639, 3.253, 20.718], [5.458, 7.177, 23.004], [5.514, 3.596, 20.86], [7.206, 4.691, 24.767], [5.677, 6.822, 20.066], [1.96, 3.4, 24.395], [9.025, 4.9, 18.663], [3.709, 4.691, 24.766], [8.098, 5.344, 16.121], [8.958, 8.65, 24.391], [8.871, 0.912, 16.962], [1.961, 9.905, 22.808], [2.103, 5.342, 19.173], [9.058, 1.635, 20.546], [10.362, 3.292, 20.488], [3.707, 6.064, 23.293], [3.707, 9.941, 24.767], [10.708, 0.817, 23.291], [10.708, 4.693, 24.768], [3.708, 2.25, 24.822], [7.208, 7.5, 24.82], [1.95, 10.353, 20.516], [1.959, 4.655, 22.811], [3.811, 5.198, 17.99], [5.856, 10.335, 18.129], [3.655, 7.604, 14.156], [5.696, 5.801, 14.562], [2.063, 9.9, 14.45], [8.956, 4.655, 22.812], [8.958, 3.4, 24.395], [10.622, 6.017, 21.156], [10.708, 2.252, 24.819], [3.707, 7.5, 24.818], [5.458, 1.929, 23.005], [10.708, 7.503, 24.819], [7.129, 7.092, 18.696], [5.195, 3.94, 16.611], [3.696, 9.689, 19.274], [8.956, 9.905, 22.807], [6.846, 3.378, 13.913], [1.458, 8.51, 20.096], [3.027, 3.296, 17.998], [1.773, 1.364, 19.119], [8.957, 7.18, 23.004], [6.029, 8.702, 20.55], [0.842, 10.371, 11.99], [5.602, 1.94, 17.322], [4.302, 7.15, 18.48], [2.484, 8.221, 16.648], [2.031, 1.737, 17.051], [7.208, 0.814, 23.295], [3.827, 6.454, 21.17], [6.04, 9.866, 13.418], [10.707, 9.943, 24.761], [1.959, 8.65, 24.391], [5.458, 9.902, 22.81], [1.959, 1.932, 23.004], [8.941, 4.854, 20.652], [1.872, 3.314, 19.802], [5.459, 4.653, 22.809], [7.209, 2.25, 24.821], [7.208, 9.941, 24.766], [5.458, 8.648, 24.394], [3.503, 3.396, 20.864], [8.958, 1.931, 23.004], [3.708, 0.814, 23.295], [1.913, 6.742, 20.627], [1.958, 7.18, 23.003], [4.308, 9.073, 17.362], [10.707, 6.065, 23.295], [5.459, 3.399, 24.393], [5.448, 10.52, 20.206], [4.653, 9.584, 15.382], [7.472, 2.215, 17.597], [5.858, 7.81, 16.483], [0.441, 0.153, 14.256], [7.137, 5.841, 21.145], [5.721, 7.858, 14.05], [7.566, 7.849, 14.566], [9.983, 1.86, 12.895], [7.244, 0.702, 21.102], [3.721, 0.782, 17.005], [9.614, 7.14, 17.201], [3.521, 5.662, 16.019], [5.369, 2.003, 19.506], [8.865, 9.256, 12.156], [7.837, 7.564, 16.864], [3.066, 0.601, 10.75], [10.734, 0.692, 21.217], [9.069, 0.38, 14.648], [10.492, 8.379, 14.07], [0.821, 5.79, 15.857], [1.946, 7.162, 15.075], [9.394, 0.878, 18.83], [8.649, 0.294, 10.746], [0.585, 7.716, 11.6], [7.562, 1.319, 11.884], [8.402, 2.567, 13.664], [8.199, 9.573, 16.893], [3.671, 0.658, 21.241], [9.658, 4.537, 16.786], [5.315, 4.831, 19.334], [9.192, 2.706, 15.702]]}, "run_times": ["melt and quench of 2 cells with the learned potential PET-MAD, 64 runs (176 atoms): 2,322 to 5,152 s each on 4 vCPUs (AMD EPYC, Intel Xeon).", "r²SCAN relaxation, 127 runs (176 atoms): 468 to 9,899 s each on 16 vCPUs (AMD EPYC, Intel Xeon).", "HSE06 single point, 4 runs (176 atoms): 691 to 1,403 s each on 16 vCPUs (AMD EPYC, Intel Xeon)."]}